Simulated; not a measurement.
{"formula": "AlBO3", "space_group": "R-3c", "property": "elastic stiffness", "method": {"name": "r²SCAN, from the stresses under strains of about 1% with the atoms relaxed, at 0 K", "program": "dft", "known_error": "In our tests of r²SCAN on semiconductors and insulators without moments, the bulk modulus was typically 6% from the measured one (167 crystals), and the shear modulus 4%, mostly too high (57)."}, "notes": ["The constants are the independent ones, in Voigt's notation, with x along a and y in the plane of a and b.", "The first three moduli are a polycrystal's, as Hill's means of Reuss's and Voigt's bounds, and they give the sound speeds and the Debye temperature. The hydrostatic bulk modulus is a single crystal's, in the limit of zero pressure. The minimum conductivity is Cahill's estimate of what vibrations alone would carry in the same solid fully disordered, at high temperature, and isn't the crystal's.", "An elastically stable crystal can still have unstable vibrations.", "The remaining notes are on the crystal's structure and ground state.", "The gap in r²SCAN is typically 20 to 30% too narrow, by our tests."], "structure": {"cell": {"a": 4.465, "c": 13.753}, "sites": [["Al", "6b", 0, 0, 0], ["B", "6a", 0, 0, 0.25], ["O", "18e", 0.3085, 0, 0.25]], "relaxed_in": "r²SCAN", "starting_structure": "a measured one from the Crystallography Open Database"}, "values": {"bulk_modulus_GPa": 227, "shear_modulus_GPa": 153, "young_modulus_GPa": 375, "poisson_ratio": 0.22, "elastically_stable": true, "elastic_constants_GPa": {"C11": 534, "C12": 150, "C13": 93.5, "C33": 354, "C44": 120, "C14": 24.1}, "density_g_per_cm3": 3.6, "hydrostatic_bulk_modulus_GPa": 221, "bulk_modulus_bounds_GPa": [221, 233], "shear_modulus_bounds_GPa": [147, 159], "universal_anisotropy_index": 0.45, "bulk_over_shear_modulus": 1.48, "young_moduli_along_x_y_z_GPa": [471, 471, 329], "linear_compressibilities_along_x_y_z_per_TPa": [1.16, 1.16, 2.21], "longitudinal_sound_speed_km_per_s": 10.9, "transverse_sound_speed_km_per_s": 6.52, "mean_sound_speed_km_per_s": 7.22, "debye_temperature_K": 1078, "minimum_lattice_thermal_conductivity_W_per_m_K": 3.4}, "measured": ["The measured bulk modulus is 207.2 GPa, at room temperature, by x-ray diffraction under pressure, on a powder (Santamaría-Pérez et al., Journal of Physical Chemistry C, 2014).", "A bulk modulus that is fitted to volumes under pressure depends on how fast the fit lets it rise with pressure, and can be off by several per cent. At room temperature it also tends to lie below its value at 0 K."], "ground_state": {"method": "r²SCAN", "program": "dft", "energy_above_hull_meV_per_atom": 2, "magnetic_order": "none"}, "run_times": {"this_property": ["r²SCAN relaxation in a fixed cell for the elastic constants, 4 runs (10 atoms, 245 k-points, 4 steps): 8 to 10 s each on 4 vCPUs, summing to 37 s."]}}